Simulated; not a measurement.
{"formula": "Rb3Np2PuS6", "space_group": "C2/m", "property": "Mössbauer parameters", "of": {"nucleus": "237Np"}, "method": {"name": "r²SCAN+rVV10", "program": "dft", "known_error": "In our tests its isomer shifts missed 6 measured ones by 6 mm/s on average, of a range of 92."}, "notes": ["The parameters are for atoms at rest. They are calculated with harder PAW data than usual. Velocities are for the γ ray of 59.54 keV. The coupling is eQVzz, for the ground level's tabulated quadrupole moment Q of +3886 mb (Stone, IAEA, INDC(NDS)-0833, 2021).", "The isomer shift is against NpAl₂, from the density at the nucleus by a straight line that is fitted to the measured shifts of 6 sites. So few sites, of which only one is in a metal, make the known error itself unsure. The one of Np(VI) was missed by 16 mm/s when it was left out of the fit. We haven't compared this nucleus's calculated couplings with measured ones.", "Spin–orbit coupling is left out, which can move the gradients at and beside Np and Pu. In our tests it moved some heavy elements' by next to nothing, and Bi's in Bi₂Se₃ by over half.", "The gradients are those of the magnetic state, whose order, uneven filling of the orbitals or slight distortion can give a site a gradient or an asymmetry that the structure's symmetry forbids.", "The remaining notes are on the crystal's structure and ground state.", "A partly filled 5f shell has several states in r²SCAN, and a calculation can end in one that is up to 0.1 eV per atom above the lowest, with another gap and another ranking of the magnetic orders.", "The ground state's moments on neptunium and plutonium are the spins alone, without the orbital moments that spin–orbit coupling brings. The real moments on neptunium and plutonium, and their order, may be quite different, or they may vanish.", "r²SCAN puts the filled 5f levels of neptunium and plutonium too high and the empty ones too low, so the real gap may be much wider than r²SCAN's.", "The ground state's two gaps alone don't show whether spin–orbit coupling has inverted the bands.", "With spin–orbit coupling a gap in r²SCAN+rVV10 is usually too narrow, unless the bands are inverted, so it needn't be nearer the real one than the gap without.", "r²SCAN+rVV10 can choose the wrong magnetic order, or give one to a crystal that really has none."], "values": {"sites": {"Np": {"isomer_shift_mm_per_s": 21, "quadrupole_coupling_mm_per_s": null}}}, "structure": {"cell": {"a": 7.216, "b": 12.477, "c": 7.964, "beta": 107.62}, "sites": [["Rb", "2a", 0, 0, 0], ["Rb", "4g", 0, 0.3334, 0], ["Np", "4h", 0, 0.1664, 0.5], ["Pu", "2d", 0, 0.5, 0.5], ["S", "4i", 0.2323, 0, 0.6967], ["S", "8j", 0.2316, 0.3335, 0.6962]], "relaxed_in": "r²SCAN+rVV10", "starting_structure": "a calculated one from the Alexandria database"}, "ground_state": {"method": "r²SCAN+rVV10", "program": "dft", "energy_above_hull_meV_per_atom": 0, "magnetic_order": "ferromagnetic"}, "notes_on_the_results": {"notes": ["At Np the calculation gives a quadrupole coupling eQVzz of +33.05 mm/s, from Vzz = +16.9 at 58° to its shortest bond (to S) and η = 0.03, with Vzz in 10²¹ V/m².", "No quadrupole coupling is given as a value, since the f shell may be partly filled, and this calculation can't be relied on for which of its orbitals are filled.", "No hyperfine field is given, since at Np it usually comes mostly from the 5f electrons' orbital moment, which needs spin–orbit coupling."]}, "run_times": {"this_property": ["r²SCAN+rVV10 single point with electric field gradients (12 atoms, 120 k-points, spin-polarised, 800 eV cutoff): 13 min on 16 vCPUs (AMD EPYC)."]}}